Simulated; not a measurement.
{"material": "amorphous SiO₂/largely crystalline HfO₂ with an oxide layer of 75% Ba and 25% Eu", "family": "dipole layers between amorphous silica and largely crystalline hafnia", "design": {"dopant": "Eu", "codopant": "Ba", "share": 75}, "added_cations_1e14_per_cm2": {"Ba": 5.44, "Eu": 1.81}, "method": "Learned potentials made this structure. NEP89 quenched the two films, and PET-MAD relaxed them, and then, with every mass set to 25 u, melted the middle of the stack at 5000 K, held it at 3200 K for 4.5 ps, cooled it to 1400 K in 9 ps and then to 100 K, and relaxed it. r²SCAN in VASP at 420 eV (PAW, Γ point, dipole correction) then relaxed it for up to 12 steps, towards 0.12 eV/Å. Atoms tagged 0 stayed where the potentials put them, and those tagged 2 moved as one body. A threshold shift is the vacuum step of a blank, which is the same stack with a layer of HfO₂, less this stack's. The learned potential is poor for open 4f shells, so it melted Y in place of Eu, and only the DFT relaxation tells the two apart. There Eu is trivalent, with its 4f electrons held in the core, so their levels are left out of the gap. Our DFT code has no PAW file of Eu, Gd or Yb with 4f in the core, so VASP calculated these cells. The undoped ones are our DFT code's.", "check_against_measurements": "This method missed its check: for six elements, differences between mean shifts were 0.32 V off, where 0.25 was allowed and predicting no change gives 0.44. That supports a large change's direction, and not its size. The other quantities are unchecked. No measured shift was compared for Ba. No measured shift was compared for Eu.", "limits": "There is no silicon channel, gate metal or fixed charge, and the layer was put at the interface by hand. The potentials have no explicit long-range electrostatics. PET-MAD's energies favour large dipoles more than r²SCAN's do, so it probably exaggerates differences between layers. The slab's free faces can set its gap. The melt's height is fixed by an assumed volume for each oxide, which the added thickness mostly repeats.", "note": "This is one small glass. Its step scatters from glass to glass by 0.6 to 1.2 V, depending on the layer, so only the mean of many is a prediction. A state's shares are of its weight inside VASP's PAW spheres, and another division would give other shares.", "zero_of_the_shifts": "The blank only adds HfO₂ to HfO₂, which should shift nothing, yet its vacuum step lies 0.26 ± 0.05 V from that of the stack with no layer, for an unknown cause. So the zero of these shifts is unsure by about that much, and those from the blank were mostly more negative than the measured ones.", "threshold_shift_of_all_cells_V": {"mean": -1.198, "standard_error": 0.086, "cells": 127, "mean_from_the_stack_with_no_layer": -0.934}, "r2SCAN": {"vacuum_step_hafnia_less_silica_eV": -0.641, "slab_gap_eV": 4.089, "highest_filled_state_shares": {"O": 0.9, "Si": 0.0, "Hf": 0.03, "Ba": 0.02, "Eu": 0.06}, "lowest_empty_state_shares": {"O": 0.41, "Si": 0.09, "Hf": 0.17, "Ba": 0.23, "Eu": 0.1}, "threshold_shift_V": -0.787, "largest_force_left_eV_per_angstrom": 0.476, "dopants": {"Ba": {"effective_coordination_number": 5.12, "oxygen_bond_angstrom": 2.682, "share_of_its_oxygens_on_Si": 0.59, "share_of_its_oxygens_on_Hf": 0.52}, "Eu": {"effective_coordination_number": 5.79, "oxygen_bond_angstrom": 2.293, "share_of_its_oxygens_on_Si": 0.42, "share_of_its_oxygens_on_Hf": 0.58}}, "Si_O_Si_bridges": 41, "oxygens_on_one_Si": 14, "O_O_bonds": 0}, "structure_from_the_learned_potentials": {"cell_angstrom": [10.5, 10.5, 30.0], "elements": "O Si Si Si O O O Si O O O Si Si O Si O Si Si Si O Si O O Si O O O Si Si O O O O O Si O O Si O O Si O O O O Si O O Si O O O O Si O Si O O O Si Si O O Si O O O O O O O O O O O O O O O Hf O O O Hf O O O Hf O O Hf O Hf O O O O Hf O O O Hf O O Hf O O Hf Hf Hf O O O Hf O Hf O O O O O Hf Hf Hf Hf O O O Hf Hf O O Hf O O O Hf Hf Hf O Hf O O O Ba O Ba Eu O O Ba Ba Ba Ba O O O O Eu O O", "tags": "00111100000110111001000110100110001110100111110011010100111110001101111012212111111212121221211121122221122121122121221212122111122212221121222111111111111111111", "positions_angstrom": [[3.377, 3.662, 6.068], [4.443, 4.417, 7.052], [7.21, 6.616, 9.213], [2.586, 10.157, 15.828], [7.044, 7.532, 12.318], [1.371, 6.918, 12.334], [4.053, 10.207, 8.516], [3.452, 9.07, 7.514], [10.32, 10.194, 5.881], [0.429, 7.787, 7.165], [9.6, 4.135, 7.379], [1.464, 0.341, 13.023], [4.773, 0.272, 9.862], [0.727, 4.237, 5.424], [7.182, 1.137, 17.21], [3.962, 1.672, 9.957], [0.692, 8.16, 11.593], [1.226, 7.245, 8.513], [0.24, 4.218, 8.498], [4.302, 2.924, 13.09], [5.361, 7.169, 6.996], [0.87, 9.965, 8.336], [9.397, 2.346, 5.391], [8.132, 8.41, 11.417], [0.401, 1.427, 10.272], [4.699, 8.564, 6.61], [8.382, 1.965, 10.723], [9.644, 3.925, 5.792], [10.428, 0.563, 9.011], [1.522, 9.536, 11.967], [9.005, 10.339, 9.409], [4.219, 6.012, 6.929], [7.773, 5.666, 8.024], [6.551, 6.678, 6.004], [2.751, 3.14, 12.518], [4.072, 0.142, 16.276], [10.111, 3.863, 9.908], [0.819, 9.331, 6.836], [1.54, 0.404, 16.828], [2.749, 7.837, 8.351], [1.814, 3.294, 6.271], [8.15, 7.749, 9.903], [2.138, 1.651, 12.316], [0.028, 0.423, 13.677], [6.005, 5.076, 12.873], [5.736, 3.459, 12.469], [6.019, 4.172, 6.659], [0.948, 5.666, 8.609], [7.803, 0.52, 10.279], [6.363, 0.621, 9.554], [9.992, 1.498, 7.758], [9.627, 8.34, 12.003], [1.41, 1.772, 5.86], [4.142, 3.254, 10.028], [2.364, 9.515, 6.385], [7.235, 5.285, 6.514], [2.591, 0.152, 14.235], [2.95, 3.83, 11.002], [0.827, 7.861, 9.977], [9.89, 2.591, 10.907], [7.182, 5.88, 12.043], [4.112, 3.984, 8.576], [5.928, 7.349, 8.524], [10.37, 1.303, 6.177], [6.645, 5.787, 10.479], [2.079, 4.127, 13.537], [1.483, 3.366, 7.869], [7.606, 9.944, 11.515], [4.623, 9.795, 11.115], [10.198, 3.092, 12.36], [5.525, 3.493, 10.845], [8.346, 4.826, 5.398], [5.048, 9.009, 20.008], [3.374, 5.284, 22.792], [10.372, 0.033, 22.789], [8.357, 9.089, 20.276], [6.872, 7.811, 22.602], [6.602, 4.474, 20.049], [1.496, 6.689, 21.003], [3.153, 7.846, 20.452], [6.781, 6.755, 18.87], [8.996, 3.777, 20.297], [1.651, 1.211, 20.954], [10.374, 3.81, 24.177], [9.313, 7.043, 15.694], [8.622, 2.516, 24.549], [10.045, 4.386, 15.084], [1.623, 1.147, 23.071], [3.316, 6.405, 19.115], [5.122, 7.769, 24.557], [3.374, 3.808, 24.174], [5.024, 8.176, 16.905], [5.125, 1.146, 23.071], [1.617, 5.456, 16.71], [1.757, 3.569, 19.927], [8.572, 1.26, 20.891], [3.372, 2.557, 22.588], [8.807, 0.163, 19.093], [5.078, 6.604, 20.983], [1.627, 4.956, 24.608], [3.373, 0.03, 22.786], [8.623, 6.402, 23.089], [1.622, 2.516, 24.542], [6.464, 1.65, 15.915], [10.128, 5.592, 16.647], [8.623, 10.213, 24.605], [10.374, 5.286, 22.796], [6.693, 7.956, 20.505], [10.372, 9.066, 24.184], [1.55, 10.468, 19.026], [2.854, 8.858, 18.482], [5.123, 2.515, 24.543], [10.366, 2.561, 22.59], [8.369, 5.396, 19.322], [5.124, 4.955, 24.607], [10.345, 7.818, 20.333], [10.364, 7.813, 22.603], [8.62, 7.77, 24.564], [1.502, 9.126, 20.57], [6.872, 2.559, 22.589], [4.322, 3.548, 19.123], [8.622, 1.149, 23.074], [6.992, 2.601, 20.468], [5.125, 6.398, 23.085], [6.874, 3.808, 24.177], [8.586, 6.658, 20.985], [6.688, 10.28, 18.056], [8.404, 4.843, 17.417], [4.715, 9.725, 18.041], [3.373, 9.064, 24.18], [6.875, 5.284, 22.794], [1.624, 10.211, 24.602], [0.146, 2.69, 20.492], [5.122, 10.211, 24.603], [1.62, 7.77, 24.556], [8.625, 4.957, 24.609], [5.025, 5.392, 19.069], [3.386, 2.343, 20.373], [6.873, 9.064, 24.183], [3.38, 0.929, 18.924], [1.623, 6.399, 23.086], [6.874, 0.031, 22.789], [3.371, 7.809, 22.6], [4.714, 5.361, 17.078], [10.087, 9.337, 15.741], [8.72, 0.641, 16.958], [3.887, 7.442, 11.164], [0.169, 5.117, 13.173], [10.296, 9.306, 18.68], [8.644, 5.44, 12.348], [8.879, 2.275, 14.53], [5.309, 0.455, 13.867], [2.997, 3.278, 16.808], [6.75, 6.468, 16.006], [6.795, 2.445, 13.027], [2.197, 8.598, 15.73], [10.468, 1.374, 18.995], [5.262, 1.612, 20.949], [3.066, 7.03, 17.023], [7.376, 2.04, 18.574], [10.061, 6.487, 18.797]]}, "structure_after_r2SCAN": {"cell_angstrom": [10.5, 10.5, 30.0], "elements": "O Si Si Si O O O Si O O O Si Si O Si O Si Si Si O Si O O Si O O O Si Si O O O O O Si O O Si O O Si O O O O Si O O Si O O O O Si O Si O O O Si Si O O Si O O O O O O O O O O O O O O O Hf O O O Hf O O O Hf O O Hf O Hf O O O O Hf O O O Hf O O Hf O O Hf Hf Hf O O O Hf O Hf O O O O O Hf Hf Hf Hf O O O Hf Hf O O Hf O O O Hf Hf Hf O Hf O O O Ba O Ba Eu O O Ba Ba Ba Ba O O O O Eu O O", "tags": "00111100000110111001000110100110001110100111110011010100111110001101111012212111111212121221211121122221122121122121221212122111122212221121222111111111111111111", "positions_angstrom": [[3.377, 3.662, 6.068], [4.443, 4.417, 7.052], [7.203, 6.625, 9.208], [3.078, 9.32, 15.436], [7.014, 7.598, 12.312], [1.212, 6.969, 12.413], [4.053, 10.207, 8.516], [3.452, 9.07, 7.514], [10.32, 10.194, 5.881], [0.429, 7.787, 7.165], [9.6, 4.135, 7.379], [1.682, 0.156, 12.962], [4.781, 0.186, 9.876], [0.727, 4.237, 5.424], [7.567, 0.203, 16.963], [4.066, 1.636, 9.993], [0.624, 8.154, 11.514], [1.226, 7.245, 8.513], [0.24, 4.218, 8.498], [4.366, 2.877, 13.068], [5.361, 7.169, 6.996], [0.87, 9.965, 8.336], [9.397, 2.346, 5.391], [8.087, 8.471, 11.39], [0.398, 1.421, 10.275], [4.699, 8.564, 6.61], [8.355, 1.983, 10.634], [9.644, 3.925, 5.792], [10.428, 0.563, 9.011], [1.592, 9.484, 11.766], [9.015, 10.32, 9.404], [4.219, 6.012, 6.929], [7.773, 5.666, 8.024], [6.551, 6.678, 6.004], [2.817, 3.137, 12.5], [4.541, -0.726, 15.942], [10.114, 3.865, 9.913], [0.819, 9.331, 6.836], [1.978, -0.668, 16.521], [2.749, 7.837, 8.351], [1.814, 3.294, 6.271], [8.089, 7.827, 9.885], [2.216, 1.615, 12.483], [0.317, 0.092, 13.751], [5.891, 5.175, 12.859], [5.76, 3.523, 12.471], [6.019, 4.172, 6.659], [0.948, 5.666, 8.609], [7.8, 0.526, 10.218], [6.366, 0.526, 9.506], [9.992, 1.498, 7.758], [9.585, 8.428, 11.978], [1.41, 1.772, 5.86], [4.185, 3.226, 10.009], [2.364, 9.515, 6.385], [7.235, 5.285, 6.514], [2.938, -0.382, 13.958], [2.949, 3.715, 10.951], [0.682, 7.821, 9.935], [9.87, 2.584, 10.879], [7.161, 5.932, 12.092], [4.112, 3.984, 8.576], [5.928, 7.349, 8.524], [10.37, 1.303, 6.177], [6.82, 5.737, 10.501], [2.268, 4.309, 13.393], [1.483, 3.366, 7.869], [7.614, 10.029, 11.54], [4.655, 9.751, 11.164], [10.162, 2.96, 12.372], [5.554, 3.527, 10.847], [8.346, 4.826, 5.398], [5.433, 8.025, 19.686], [3.78, 4.3, 22.478], [10.778, -0.951, 22.475], [8.721, 8.12, 19.961], [7.278, 6.828, 22.288], [7.02, 3.484, 19.752], [1.914, 5.714, 20.685], [3.578, 6.859, 20.142], [7.192, 5.784, 18.595], [9.415, 2.789, 20.003], [2.054, 0.227, 20.658], [10.78, 2.826, 23.864], [10.059, 6.098, 15.348], [9.028, 1.533, 24.235], [10.565, 3.5, 15.03], [2.029, 0.163, 22.758], [3.779, 5.476, 18.78], [5.528, 6.785, 24.244], [3.78, 2.825, 23.861], [5.507, 7.286, 16.618], [5.531, 0.162, 22.758], [2.06, 4.495, 16.694], [2.124, 2.49, 19.502], [9.002, 0.28, 20.586], [3.778, 1.574, 22.275], [9.205, -0.83, 18.793], [5.488, 5.628, 20.679], [2.033, 3.973, 24.295], [3.779, -0.953, 22.472], [9.029, 5.418, 22.775], [2.028, 1.532, 24.229], [6.838, 0.854, 15.732], [10.623, 4.685, 16.556], [9.029, 9.229, 24.292], [10.78, 4.302, 22.482], [7.083, 6.993, 20.211], [10.778, 8.082, 23.871], [1.948, 9.46, 18.708], [3.253, 7.9, 18.106], [5.529, 1.531, 24.23], [10.772, 1.578, 22.277], [8.754, 4.423, 19.09], [5.53, 3.972, 24.294], [10.771, 6.848, 20.074], [10.77, 6.829, 22.289], [9.026, 6.786, 24.25], [1.945, 8.143, 20.245], [7.278, 1.576, 22.276], [4.693, 2.619, 18.919], [9.028, 0.166, 22.761], [7.414, 1.625, 20.189], [5.531, 5.414, 22.772], [7.28, 2.825, 23.863], [8.986, 5.7, 20.695], [7.031, 9.38, 17.817], [8.811, 3.95, 17.168], [5.097, 8.805, 17.746], [3.779, 8.081, 23.867], [7.281, 4.301, 22.48], [2.03, 9.228, 24.289], [0.526, 1.654, 20.175], [5.528, 9.228, 24.29], [2.026, 6.786, 24.242], [9.031, 3.974, 24.296], [5.451, 4.429, 18.784], [3.785, 1.337, 20.098], [7.279, 8.08, 23.87], [3.767, -0.041, 18.616], [2.029, 5.415, 22.772], [7.28, -0.952, 22.475], [3.777, 6.826, 22.287], [5.19, 4.413, 16.796], [10.517, 8.548, 15.324], [9.065, -0.39, 16.663], [3.724, 7.498, 12.275], [0.167, 4.972, 13.318], [10.698, 8.306, 18.399], [8.554, 5.475, 12.648], [9.042, 1.783, 14.419], [5.564, 0.387, 13.538], [3.251, 2.313, 16.772], [7.211, 5.562, 15.785], [6.899, 2.631, 13.084], [2.874, 7.756, 15.04], [10.871, 0.351, 18.671], [5.67, 0.638, 20.63], [3.546, 6.096, 16.618], [7.857, 1.093, 18.314], [10.46, 5.523, 18.574]]}, "run_times": ["melt and quench of 2 cells with the learned potential PET-MAD, 64 runs (161 atoms): 1,944 to 5,264 s each on 4 vCPUs (AMD EPYC, Intel Xeon).", "r²SCAN relaxation in VASP, 128 runs (161 atoms): 1,142 to 6,429 s each on 16 vCPUs (AMD EPYC, Intel Xeon).", "HSE06 single point in VASP, 4 runs (161 atoms): 1,401 to 2,580 s each on 16 vCPUs (AMD EPYC)."]}